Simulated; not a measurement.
{"property": "segregation of a dopant, solute or vacancy to a planar fault", "host": "Rh", "host_structure": "fcc", "fault": "coherent twin boundary on (1 1 1)", "guest": "Mg on a site of Rh", "series": ["Guests on sites of Rh at the coherent twin boundary on (1 1 1) in fcc Rh"], "definition": "A segregation energy is that of the cell with the guest at a site, less that with it at the reference, 8.8 Å from the fault's middle. A negative one means that the fault binds the guest.", "method": "r²SCAN, with plane waves and PAW, in a fixed periodic cell of 192 sites, in which the faults lie 18 Å apart and the guest 9.3 Å from its images. The learned potential PET-MAD, which knows no charge, relaxed 15 starts, with the guest or its neighbours pushed off each site. r²SCAN relaxed every atom, from each ideal site, keeping each start's symmetry. The plane waves faded out smoothly about a cutoff of 450 eV, with Gaussian smearing of 0.2 eV, and energies are taken to zero width. It was relaxed on 4×4×1 k-points, and its energy is on 7×7×2. The DFT code's search for lower electronic states ran on each final structure, on the coarser mesh, and included magnetic ones. PBEsol and RPBE repeated the main sites as single points on r²SCAN's structures, at 360 and 360 eV. The structures were scaled by 0.995 for PBEsol and 1.014 for RPBE, which brings the pure host to that functional's own volume. There is no spin–orbit coupling, and no vibration or temperature. Neighbours are listed out to 3.28 Å, or to 1.22 times the nearest one's distance if that is more.", "known_errors": "No segregation energy has been checked directly. The changes that they imply in an intrinsic fault's energy missed their check against four measured alloys of Cu and Ag, with 5 to 10% of solute: all fell, as measured, but the median error was 75% (8 mJ/m²), and the three of Cu fell too far. Wider or longer cells, or denser k-meshes, moved the energies of ten substitutional solutes in nonmagnetic elemental metals by 0.005 eV (5%) on average, and at most by 0.02. Larger cells weren't tried in compounds. A search with three times the starts and no symmetry changed one of 13 cases drawn at random, none of them an interstitial, by over 0.01 eV. That was Ni in TiN, by 0.06, which can leave its site in several directions. A metal's expansion is an estimate, corrected by the finer mesh's stress and a guessed stiffness, and can differ by 0.05 Å from its relaxed structure's.", "segregation_energy_on_the_site_nearest_the_fault's_middle_eV": {"r2SCAN": -0.09, "PBEsol": -0.099, "RPBE": -0.083}, "agreement": "The methods agree on the sign. They span 0.016, or 18% of their mean size.", "lowest_site_near_the_fault": {"height_ang": -2.2, "segregation_energy_eV": {"r2SCAN": -0.091, "PBEsol": -0.074, "RPBE": -0.069}}, "sites": [{"height_ang": 0.0, "segregation_energy_eV": {"r2SCAN": -0.09, "PBEsol": -0.099, "RPBE": -0.083}, "r2SCAN": {"without_the_guest": {"stacking": "hexagonal", "neighbours_ang": "6 Rh at 2.688, 6 Rh at 2.693", "bader_charge_e": -0.01}, "neighbours_ang": "12 Rh at 2.703", "move_off_the_site_ang": 0.0, "bader_charge_e": 1.62, "segregation_on_the_coarser_mesh_eV": -0.093}}, {"height_ang": -2.2, "segregation_energy_eV": {"r2SCAN": -0.091, "PBEsol": -0.074, "RPBE": -0.069}, "r2SCAN": {"without_the_guest": {"stacking": "cubic", "neighbours_ang": "3 Rh at 2.682, 6 Rh at 2.688, 3 Rh at 2.693", "bader_charge_e": 0.01}, "neighbours_ang": "6 Rh at 2.692, 3 Rh at 2.703, 3 Rh at 2.714", "move_off_the_site_ang": 0.01, "bader_charge_e": 1.62, "segregation_on_the_coarser_mesh_eV": -0.111}}, {"height_ang": -4.39, "segregation_energy_eV": {"r2SCAN": 0.017}, "r2SCAN": {"without_the_guest": {"stacking": "cubic", "neighbours_ang": "3 Rh at 2.682, 9 Rh at 2.688", "bader_charge_e": 0.0}, "neighbours_ang": "6 Rh at 2.695, 6 Rh at 2.706", "move_off_the_site_ang": 0.01, "bader_charge_e": 1.62, "segregation_on_the_coarser_mesh_eV": 0.012}}, {"height_ang": -6.58, "segregation_energy_eV": {"r2SCAN": 0.008}, "r2SCAN": {"without_the_guest": {"stacking": "cubic", "neighbours_ang": "12 Rh at 2.688", "bader_charge_e": 0.0}, "neighbours_ang": "6 Rh at 2.695, 6 Rh at 2.710", "move_off_the_site_ang": 0.0, "bader_charge_e": 1.61, "segregation_on_the_coarser_mesh_eV": -0.002}}, {"height_ang": -8.78, "role": "the reference", "stands_at_eV": 0.0, "r2SCAN": {"without_the_guest": {"stacking": "cubic", "neighbours_ang": "12 Rh at 2.688", "bader_charge_e": 0.0}, "neighbours_ang": "6 Rh at 2.695, 6 Rh at 2.709", "move_off_the_site_ang": 0.0, "bader_charge_e": 1.61}}], "change_in_the_fault's_energy_for_each_percent_of_those_sites_mJ_per_m2": {"about": "It's an estimate for dilute guests spread at random, with no segregation. One part sums the energies on the 5 atomic planes of Rh nearest the fault, and is uncertain by about 1.0, from the reference alone. The other is from the fault's own stress, as each per cent changes the lattice by +0.038%, taken as alike along all axes.", "r2SCAN": -6.4, "its_parts": {"from_the_sites": -6.1, "from_the_lattice": -0.3}}, "relaxation_volume_at_the_reference_from_the_cell's_pressure_r2SCAN_ang3": 1.6, "clean_fault_r2SCAN": {"energy_mJ_per_m2": 118, "expansion_along_the_normal_ang": 0.0, "volume_for_each_site_ang3": 13.73}, "perfect_crystal_r2SCAN": {"space_group": "Fm-3m (225)", "unstrained_cell_to_which_the_indices_refer": {"a_ang": 3.801, "b_ang": 3.801, "c_ang": 3.801, "alpha": 90.0, "beta": 90.0, "gamma": 90.0}, "bulk_modulus_at_fixed_shape_and_sites_GPa": 281}, "structures_r2SCAN": {"about": "The atoms are those nearest the guest, in Å from it, with z along the fault's normal.", "cell_ang": [[8.063, -4.655, 0.0], [0.0, 9.311, 0.0], [0.0, 0.0, 35.118]], "at_a_height_of_0.0_ang": ["Mg 0.000 0.000 0.000", "Rh 1.347 2.341 0.000", "Rh 2.701 -0.004 0.000", "Rh -1.354 -2.337 0.000", "Rh 1.354 -2.337 0.000", "Rh -2.701 -0.004 0.000", "Rh -1.347 2.341 0.000", "Rh -1.351 0.780 -2.209", "Rh -1.351 0.780 2.209", "Rh 0.000 -1.560 -2.209", "Rh 0.000 -1.560 2.209", "Rh 1.351 0.780 -2.209", "Rh 1.351 0.780 2.209", "Rh -2.678 -1.546 -2.195", "Rh -2.678 -1.546 2.195", "Rh 2.678 -1.546 -2.195", "Rh 2.678 -1.546 2.195", "Rh 0.000 3.092 -2.195", "Rh 0.000 3.092 2.195", "Rh -1.343 -0.775 -4.388", "Rh -1.343 -0.775 4.388", "Rh 0.000 1.551 -4.388", "Rh 0.000 1.551 4.388", "Rh 1.343 -0.775 -4.388", "Rh 1.343 -0.775 4.388", "Rh -4.031 -2.327 0.000", "Rh 0.000 4.655 0.000", "Rh 4.031 -2.327 0.000", "Rh 4.031 0.778 -2.201", "Rh 4.031 0.778 2.201"], "at_the_reference": ["Mg 0.000 0.000 0.000", "Rh 1.348 2.334 0.000", "Rh 2.695 0.000 0.000", "Rh -1.348 -2.334 0.000", "Rh 1.348 -2.334 0.000", "Rh -2.695 0.000 0.000", "Rh -1.348 2.334 0.000", "Rh 1.352 0.781 -2.214", "Rh -1.352 -0.781 2.214", "Rh 1.352 -0.781 2.214", "Rh 0.000 -1.561 -2.214", "Rh 0.000 1.561 2.214", "Rh -1.352 0.781 -2.214", "Rh 2.678 1.546 2.188", "Rh -2.678 -1.546 -2.188", "Rh 0.000 -3.092 2.188", "Rh 2.678 -1.546 -2.188", "Rh -2.678 1.546 2.188", "Rh 0.000 3.092 -2.188", "Rh 4.032 2.328 0.000", "Rh 0.000 4.655 0.000", "Rh 4.032 -2.328 0.000", "Rh 2.691 -3.102 2.197", "Rh 1.341 -3.882 -2.197", "Rh -1.341 3.882 2.197", "Rh -2.691 3.102 -2.197", "Rh 1.343 0.775 4.396", "Rh -1.343 -0.775 -4.396", "Rh 0.000 -1.551 4.396", "Rh 1.343 -0.775 -4.396"]}, "run_times": ["r²SCAN relaxation of the perfect crystal, in the DFT code (1 atoms): 13 s on 8 vCPUs (AMD EPYC).", "r²SCAN relaxation of a fault, with single points of it and of the perfect crystal, in the DFT code (16 atoms): 461 s on 16 vCPUs (AMD EPYC).", "a search of a guest's sites and forms on the learned potential PET-MAD (192 atoms): 64 s on 16 vCPUs (Intel Xeon).", "r²SCAN runs of the wide cell without a guest, in the DFT code, 2 runs (192 atoms): 170 to 958 s each on 16 vCPUs (AMD EPYC, Intel Xeon).", "r²SCAN relaxation and single point of a guest at one site, in the DFT code, 5 runs (192 atoms): 1,875 to 6,515 s each on 32 vCPUs (AMD EPYC 9755, Intel Xeon).", "PBEsol search for the perfect crystal's volume, in the DFT code (1 atoms): 7 s on 8 vCPUs (AMD EPYC).", "PBEsol single points on r²SCAN's structures, in the DFT code, 3 runs (192 atoms): 768 to 7,033 s each on 16 vCPUs (AMD EPYC, Intel Xeon, Intel Xeon 6975P-C).", "RPBE search for the perfect crystal's volume, in the DFT code (1 atoms): 8 s on 8 vCPUs (AMD EPYC).", "RPBE single points on r²SCAN's structures, in the DFT code, 3 runs (192 atoms): 956 to 5,082 s each on 16 vCPUs (Intel Xeon, Intel Xeon 6975P-C)."]}